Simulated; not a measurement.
{"film": "amorphous Y₂Si₂O₇", "guest": "Mn", "charge": "0", "method": "Plane-wave PAW DFT in our DFT code, at Γ, in fixed periodic cells with one added atom of the guest. Many starts were proposed by a learned potential, and r²SCAN found every structure here, with a cutoff of 330 eV, coarse grids and a held total spin. Energies are single points at those structures, with a free spin and the program's search for lower electronic states, in r²SCAN, r²SCAN+rVV10 and PBEsol at 570 eV, and in HSE06 and DD-PBE0 at 510 eV. (The cutoffs are smooth, and the program's warnings quote their upper ends, 10% higher.) Another method may prefer another site, spin or path than r²SCAN's. DD-PBE0 is PBE0 with 1/ε∞ of exact exchange, here 0.32. A full shell with a wide gap was tested for a magnetic state only in r²SCAN. There is no spin–orbit coupling, and no thermal or zero-point term. A cell's highest filled and lowest empty Kohn–Sham levels are given where they lie at the guest, shifted for its images, which can put them outside the gap.", "cells": "The film is modelled by 5 periodic cells, with no surface, which were chosen from 8 for a low energy and a wide gap. They were quenched from the melt, with springs to keep hot anions from pairing: 5 by the learned potential NEP89, under 1 GPa, at a median of about 9 K/ps. The learned potential PET-MAD-S 1.6 then annealed each briefly and kept whichever of 210 or more local disturbances lowered it, and r²SCAN+rVV10 relaxed it to zero stress. This record uses 2 of them.", "check_against_measurements": "This film and charge haven't been checked. In the method's main check, which it missed, singly charged ions' barriers in SiO₂ and As₂Se₃ were about a quarter too low. Six looser comparisons were from 56% too low to 31% too high, and four disputed or doubtful measurements were missed by factors of 2 to 9.", "known_errors": "Cells' barriers scatter by a median 21% of their mean. A missed chain leaves a barrier too high, and a missed site too low. Searched twice as hard from another seed, 11 barriers under 2.8 eV moved by a mean of 7% (37% at worst). Higher ones are usually too high: 11 moved by a mean of 12% (39% at worst), mostly downwards. The RPA, at r²SCAN's structures, differed from 113 full shells' barriers by a mean of 4%, and VASP's r²SCAN from 14 barriers by 1%. In cells four times as large, 9 barriers at charge +1 moved by a mean of 1.4%, and 3 other saddles weren't found again. Real films have rarer and deeper traps, and other defects, than a few small cells do.", "film_alone": {"atoms_in_a_cell": {"O": 70, "Si": 20, "Y": 20}, "density_g_per_cm3": 4.04, "r²SCAN_permittivity_at_Γ_as_a_median_of_three_cells": {"static": 10.99, "optical": 3.09}, "gap_at_Γ_eV": {"r²SCAN": 4.9, "r²SCAN+rVV10": 4.79, "PBEsol": 4.26, "HSE06": 6.02, "DD-PBE0": 7.46}}, "definitions": "A cell's barrier is the highest top on the lowest chain of hops found that takes the guest from its lowest site to a site at least 10 Å away, and counts from the lowest site. The search, in r²SCAN, pulled the guest from the low sites in many directions, ran elastic bands between some of them, converged the saddles that mattered, and relaxed to both sides of each. The other methods were run only at the first site and r²SCAN's one or two highest tops, so they can miss their own highest. It's that atom's own barrier, with no field and no other defect. The charge is the whole cell's, and the barrier has no correction for its images. The film's strain energy is that of its atoms as they stand, with the guest taken away, over the untouched film. Its lasting change compares the last site with the first, each emptied and relaxed. Two of the film's atoms count as bonded up to 0.33 Å over their covalent radii's sum, unless both are Si, Ge, B or P and they share two or more N, O or C neighbours. A bond is listed as broken or made only if their distance also changes by over 0.5 Å, and a metal's contacts with metals, Si or Ge aren't listed.", "this_charge's_mean_energy_over_the_stablest_at_mid-gap_eV": {"HSE06": 3.84}, "mean_barrier_eV": {"r²SCAN": 2.82, "r²SCAN+rVV10": 2.8, "PBEsol": 2.54, "HSE06": 2.99, "DD-PBE0": 3.1}, "methods_spread_percent_of_r²SCAN's": 20, "methods_agree_on_the_cells'_order": true, "rates": {"about": "log₁₀ of the rate a second of such a move, from each method's mean barrier, with an assumed prefactor of 10¹³ a second, no field, and the film and the charge unchanged. An error of 0.2 eV is 1.5 powers of ten at 400 °C.", "100 °C": {"r²SCAN": -25.1, "r²SCAN+rVV10": -24.8, "PBEsol": -21.3, "HSE06": -27.4, "DD-PBE0": -28.9, "r²SCAN's_slowest_and_fastest_cells": [-27.9, -22.3]}, "400 °C": {"r²SCAN": -8.1, "r²SCAN+rVV10": -8.0, "PBEsol": -6.0, "HSE06": -9.4, "DD-PBE0": -10.2, "r²SCAN's_slowest_and_fastest_cells": [-9.7, -6.6]}}, "by_cell": {"cell 1": {"search": "24 paths that a learned potential proposed, 635 pulls (52 of them drawing together atoms of the film that had lost a bond) and 14 bands met 345 sites and 118 converged saddles, in 32,810 force calls, of which the last 7,381 gained little or nothing. It had gone on from a lower site that was found after it first ended.", "barrier_eV": {"r²SCAN": 3.03, "r²SCAN+rVV10": 2.99, "PBEsol": 2.83, "HSE06": 3.09, "DD-PBE0": 3.14}, "r²SCAN": {"lowest_site": {"film's_bonds_changed": {"broken": {"Y–O": 11, "Si–O": 1}, "made": {"Y–O": 8}}, "neighbours_Å": "O 1.95, O 2.13, O 2.20, Si 2.48", "guest's_Bader_charge_e": 1.28, "cell's_moment_μB": 5.0, "guest's_Hirshfeld_moment_μB": 4.44, "highest_filled_level": {"over_the_film's_valence_edge_eV": 3.03, "share_on_the_guest": 0.42}, "lowest_empty_level": {"over_the_film's_valence_edge_eV": 4.82, "share_on_the_guest": 0.48}, "film's_strain_energy_eV": 6.14, "atoms_within_3.6_Å_of_the_guest_xyz": "O 1.83 -0.58 -0.33; O -0.27 -1.09 1.81; O -2.10 0.50 -0.39; Si 0.86 2.11 0.97; O -0.06 0.34 -2.65; Si -0.66 -2.64 1.73; Si -3.13 0.74 0.82; Y 2.20 -1.00 -2.40; O 0.27 -3.39 0.61; Y -1.36 0.36 3.16; O -0.21 3.36 0.92; O 0.99 2.12 2.68; Si 0.85 1.61 -3.08; O 2.30 2.71 0.43"}, "highest_top": {"distance_from_the_lowest_site_Å": 4.0, "film's_bonds_changed_since_then": {"broken": {"Y–O": 10, "Si–O": 1}, "made": {"Y–O": 11, "Si–O": 1}}, "neighbours_Å": "O 1.89, O 1.99, O 2.18, O 2.21, O 2.39", "guest's_Bader_charge_e": 1.42, "cell's_moment_μB": 5.0, "guest's_Hirshfeld_moment_μB": 4.38, "highest_filled_level": {"over_the_film's_valence_edge_eV": 2.17, "share_on_the_guest": 0.02}, "lowest_empty_level": {"over_the_film's_valence_edge_eV": 4.42, "share_on_the_guest": 0.67}, "film's_strain_energy_eV": 8.26, "atoms_within_3.6_Å_of_the_guest_xyz": "O 0.38 -1.85 -0.01; O 1.11 1.52 0.66; O -2.10 0.13 0.54; O 1.49 -0.12 -1.63; O -0.98 1.90 -1.08; Si -1.89 1.74 0.27; Si 1.86 -1.63 -0.91; Si 0.46 2.12 1.99; Y 1.33 2.19 -1.50; O -1.15 2.32 1.64; Y -2.66 -1.63 -1.03; O 0.81 1.13 3.20; O 1.42 -1.80 2.74"}, "hops": [{"top_eV": 1.95, "neighbours_at_the_top_Å": "O 2.00, O 2.03, O 2.15", "next_site_eV": 0.78, "neighbours_there_Å": "O 2.12, O 2.26, O 2.28, O 2.33, Y 3.07", "guest_moves_Å": 0.6, "film's_largest_move_Å": 1.9, "lesser_sites_passed": 7}, {"top_eV": 1.6, "neighbours_at_the_top_Å": "O 2.11, O 2.21, O 2.30, O 2.47", "next_site_eV": 0.23, "neighbours_there_Å": "O 2.10, O 2.27, O 2.33, O 2.38, Si 2.53", "guest_moves_Å": 1.4, "film's_largest_move_Å": 1.4, "lesser_sites_passed": 2}, {"top_eV": 1.93, "neighbours_at_the_top_Å": "O 2.18, O 2.33, Si 2.52, O 2.59, O 2.65", "next_site_eV": 0.8, "neighbours_there_Å": "O 2.10, O 2.21, O 2.43, Si 2.64", "guest_moves_Å": 0.6, "film's_largest_move_Å": 1.4, "lesser_sites_passed": 1}, {"top_eV": 3.03, "neighbours_at_the_top_Å": "O 1.89, O 1.99, O 2.18, O 2.21, O 2.39", "next_site_eV": 1.23, "neighbours_there_Å": "O 1.98, O 2.02, O 2.14, O 2.30, O 2.38", "guest_moves_Å": 4.7, "film's_largest_move_Å": 0.8, "lesser_sites_passed": 1}, {"top_eV": 2.76, "neighbours_at_the_top_Å": "O 1.97, O 1.97, O 2.06, O 2.60", "next_site_eV": 1.9, "neighbours_there_Å": "O 2.00, O 2.05, O 2.13, O 2.17", "guest_moves_Å": 3.9, "film's_largest_move_Å": 1.5, "lesser_sites_passed": 1}, {"top_eV": 2.83, "top_is": "the highest point of a pull or a band, as no saddle converged", "neighbours_at_the_top_Å": "O 2.03, O 2.05, O 2.19, O 2.24, O 2.28", "next_site_eV": 1.97, "neighbours_there_Å": "O 1.95, O 2.05, O 2.08, O 2.19, O 2.51", "guest_moves_Å": 5.4, "film's_largest_move_Å": 1.7, "lesser_sites_passed": 4}], "film's_bonds_changed_at_the_end": {"broken": {"Y–O": 10, "Si–O": 2}, "made": {"Y–O": 12, "Si–O": 2}}, "lasting_change_in_the_film_eV": 0.65}}, "cell 2": {"search": "6 paths that a learned potential proposed, 197 pulls (18 of them drawing together atoms of the film that had lost a bond) and 6 bands met 125 sites and 29 converged saddles, in 7,851 force calls, of which the last 3,905 gained little or nothing.", "barrier_eV": {"r²SCAN+rVV10": 2.62, "PBEsol": 2.25, "HSE06": 2.9, "DD-PBE0": 3.06}, "r²SCAN": {"lowest_site": {"film's_bonds_changed": {"broken": {"Y–O": 8, "Si–O": 2}, "made": {"Y–O": 9, "Si–O": 1}}, "neighbours_Å": "O 2.03, O 2.08, O 2.10, O 2.24, O 2.49", "guest's_Bader_charge_e": 1.51, "cell's_moment_μB": 5.0, "guest's_Hirshfeld_moment_μB": 4.52, "highest_filled_level": {"over_the_film's_valence_edge_eV": 2.33, "share_on_the_guest": 0.45}, "film's_strain_energy_eV": 7.81, "atoms_within_3.6_Å_of_the_guest_xyz": "O 0.99 0.68 1.64; O -1.45 -0.64 1.35; O 0.65 1.17 -1.62; O -1.15 -1.23 -1.48; O 1.47 -1.70 1.07; O -1.02 2.50 -0.18; Si 0.40 2.65 -1.03; Si -0.01 -2.41 -1.64; O 1.37 -1.65 -2.06; Si 1.93 -0.56 2.21; Y -0.53 -2.56 1.93; O -3.15 0.88 -0.44; O 1.47 2.98 0.17; O 0.10 -3.34 -0.31; Y -3.21 -1.26 -0.07; Si -2.60 2.35 -0.57"}, "highest_top": {"distance_from_the_lowest_site_Å": 8.0, "film's_bonds_changed_since_then": {"broken": {"Y–O": 12, "Si–O": 1}, "made": {"Y–O": 13, "Si–O": 2}}, "neighbours_Å": "O 2.01, O 2.20, O 2.29, O 2.36, O 2.46, Y 2.65", "guest's_Bader_charge_e": 1.12, "cell's_moment_μB": 3.0, "guest's_Hirshfeld_moment_μB": 3.97, "highest_filled_level": {"over_the_film's_valence_edge_eV": 4.13, "share_on_the_guest": 0.53}, "film's_strain_energy_eV": 2.9, "atoms_within_3.6_Å_of_the_guest_xyz": "O 0.68 -1.87 0.29; O -1.39 0.66 1.57; O 1.93 0.15 -1.22; O -1.79 0.91 -1.25; O 0.52 2.41 0.10; Y 0.24 1.67 -2.03; O -0.06 -1.17 -2.46; Si -0.24 -2.75 1.25; Y -1.74 2.55 0.55; Si -2.19 -0.55 2.24; O -1.22 -1.91 2.27; O 1.91 1.63 2.08; Si 1.45 2.99 1.31"}, "hops": [{"top_eV": 1.37, "neighbours_at_the_top_Å": "O 2.00, O 2.11, O 2.15, O 2.21, O 2.33, O 2.39", "next_site_eV": 0.47, "neighbours_there_Å": "O 1.96, O 1.98, O 2.26, Si 2.39, O 2.49", "guest_moves_Å": 1.5, "film's_largest_move_Å": 2.2, "lesser_sites_passed": 2}, {"top_eV": 2.59, "neighbours_at_the_top_Å": "O 1.94, O 2.11, O 2.17, O 2.57, Si 2.60", "next_site_eV": 1.33, "neighbours_there_Å": "O 1.98, O 2.21, O 2.22, Y 2.99, Y 3.02", "guest_moves_Å": 0.8, "film's_largest_move_Å": 1.7}, {"top_eV": 2.58, "neighbours_at_the_top_Å": "O 2.02, O 2.21, O 2.27, O 2.59, O 2.62, Si 2.67", "next_site_eV": 1.1, "neighbours_there_Å": "O 2.14, O 2.15, Y 3.10", "guest_moves_Å": 6.3, "film's_largest_move_Å": 0.8, "lesser_sites_passed": 5}, {"top_eV": 2.48, "neighbours_at_the_top_Å": "O 2.05, O 2.25, O 2.29, Si 2.34, O 2.56", "next_site_eV": 0.87, "neighbours_there_Å": "O 2.02, O 2.08, O 2.21, Si 2.40, O 2.52, O 2.53, Y 3.09", "guest_moves_Å": 4.1, "film's_largest_move_Å": 0.8, "lesser_sites_passed": 1}, {"neighbours_at_the_top_Å": "O 2.01, O 2.20, O 2.29, O 2.36, O 2.46, Y 2.65", "next_site_eV": 1.59, "neighbours_there_Å": "O 2.16, O 2.18, O 2.23, O 2.51, Y 3.21", "guest_moves_Å": 5.7, "film's_largest_move_Å": 1.0, "lesser_sites_passed": 8}, {"top_eV": 2.58, "neighbours_at_the_top_Å": "O 2.02, O 2.21, O 2.27, O 2.59, O 2.62, Si 2.67", "next_site_eV": 1.98, "neighbours_there_Å": "O 2.10, O 2.20, O 2.22, Si 2.80, Y 2.95", "guest_moves_Å": 3.8, "film's_largest_move_Å": 0.9}], "film's_bonds_changed_at_the_end": {"broken": {"Y–O": 12, "Si–O": 1}, "made": {"Y–O": 11, "Si–O": 2}}, "lasting_change_in_the_film_eV": -1.37}}}, "doubts": ["Some of these results are doubtful; see the notes after them."], "notes_on_the_results": {"doubts": ["In cell 1 the guest leaves the film damaged, so a lower way probably exists, which may be a collective one.", "At the highest top in cell 2, in r²SCAN, r²SCAN+rVV10, PBEsol and DD-PBE0, an electron lies in the film, away from the guest.", "At the highest top in cell 2, in HSE06, much of the spin lies in the film, away from the guest.", "At the highest top in cell 2, the state in r²SCAN, r²SCAN+rVV10, PBEsol, HSE06 and DD-PBE0 has a moment of about 3 μB, but the structure was found with 5."]}, "run_times": ["further relaxations at one charge, in r²SCAN at the searches' cutoff, in our DFT code, 2 runs (111 atoms): 113 to 141 s each on one H100.", "a stretch of the search for hops, in r²SCAN at the searches' cutoff, in our DFT code, 6 runs (111 atoms): 521 to 2,866 s each on one H100.", "searches for saddles and their ends with a learned potential, and not DFT, 6 runs (111 atoms): 416 to 641 s each on one shared H100.", "saddles from proposed paths, in r²SCAN at the searches' cutoff, in our DFT code, 3 runs (111 atoms): 227 to 699 s each on one H100.", "bands that could complete a lower chain, in r²SCAN at the searches' cutoff, in our DFT code, 2 runs (111 atoms): 68 to 81 s each on one H100.", "relaxations of the film with the guest taken out, in r²SCAN at the searches' cutoff, in our DFT code, 3 runs (110 atoms): 347 to 644 s each on 4 vCPUs (AMD EPYC 9755).", "single points in r²SCAN, with the search for lower states, in our DFT code, 9 runs (110 to 111 atoms): 83 to 969 s each on 8 vCPUs (AMD EPYC 9755).", "single points in r²SCAN, then r²SCAN+rVV10, then PBEsol, with the search for lower states, in our DFT code, 6 runs (111 atoms): 278 to 542 s each on 8 vCPUs (AMD EPYC 9755).", "single points in HSE06, then DD-PBE0, with the search for lower states, in our DFT code, 6 runs (111 atoms): 27 to 42 s each on one H100."]}